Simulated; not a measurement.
{"formula": "Cs3VF6", "space_group": "R-3m", "property": "refractive index and optical absorption", "method": {"name": "r²SCAN+U by independent particles, moved to HSE06's gap, without excitons, local fields, phonons or spin–orbit coupling", "program": "dft", "known_error": "We have no test on magnets, and in our tests on 54 other crystals with direct gaps over 1.2 eV, it missed the refractive index measured below the gap by 3% on average."}, "notes": ["In a magnet one shift for all transitions is crude, and those within an ion's own shell, which colour many such crystals, are missing.", "The onsets share the error of HSE06's gap. In our tests on 44 magnetic insulators of 3d metals, HSE06 missed the measured gap, mostly an edge of absorption, by 0.7 eV on average, and was usually too wide.", "Coordinates of k are in the reciprocal axes of the conventional cell.", "The remaining notes are on the crystal's structure and ground state.", "In our tests on five chlorides and bromides, the gap in r²SCAN with a U was up to 1.5 eV too narrow. We have tested no fluoride, whose gap may be several eV too narrow.", "r²SCAN+U can choose the wrong magnetic order, or give one to a crystal that really has none.", "With a U, an order of the d orbitals can distort a crystal far more than it really does."], "caution": "Some of these results are doubtful; see the notes after them.", "structure": {"cell": {"a": 6.373, "c": 18.734}, "sites": [["Cs", "3a", 0, 0, 0], ["Cs", "6c", 0, 0, 0.2272], ["V", "3b", 0, 0, 0.5], ["F", "18h", 0.1454, 0.8546, 0.5594]], "relaxed_in": "r²SCAN+U (U = 1 eV on V)", "starting_structure": "a calculated one from the Materials Project"}, "values": {"refractive_index_at_long_wavelengths": 1.49, "electronic_permittivity": 2.22, "refractive_index_at_589_nm": 1.5, "birefringence_at_long_wavelengths": 0.005, "birefringence_at_589_nm": 0.005, "abbe_number": 79, "onset_of_direct_absorption_at_1_per_μm_eV": 6.87, "onset_above_band_gap_eV": 3.15, "onset_of_direct_absorption_at_10_per_μm_eV": 7.69, "direct_absorption_at_589_nm_per_μm": 0, "efficiency_of_an_ideal_solar_cell_0.5_μm_thick_by_direct_absorption_percent": 0.1}, "ground_state": {"method": "r²SCAN+U", "program": "dft", "energy_above_hull_meV_per_atom": 0, "magnetic_order": "ferromagnetic", "kind_of_order_is_decided_in_this_method": false}, "notes_on_the_results": {"notes": ["Every transition is moved up by 1.82 eV, which makes the least direct gap 3.74 eV, as in HSE06. That is also its band gap, to within 0.02 eV.", "The transition across r²SCAN+U's least direct gap, at the zone-boundary point k = (0, 0.5, 1), is forbidden or nearly so: its Kane energy 2|p|²/m is under 0.01 eV. No transition at that point up to 3.0 eV higher has a mean Kane energy of 1 eV.", "Direct absorption that is under 1 per μm, but can still matter in a thick piece, begins at the least direct gap of 3.74 eV.", "Some polarisation reaches 1 per μm at 6.56 eV, but from 6.61 to 6.86 eV none does, and only at 6.88 eV do they all. By axis, it is first reached at 6.87 eV across c and 6.56 eV along c. In between, the strongest absorption falls back to 0.42 per μm, at 6.74 eV.", "Up to 11 eV, the mean ε₂, smoothed by 0.1 eV, has peaks of 0.75 at 7.8 eV, 0.67 at 9.0 eV, 1.7 at 9.8 eV and 2.5 at 10.7 eV.", "A weaker band lies below the main absorption, and the onset at 1 per μm may be either's.", "The remaining notes are on the crystal's structure and ground state.", "The crystal's relaxation moved far from the starting structure.", "The crystal's relaxation began in space group Fm-3m with 10 atoms in the primitive cell, and didn't keep that symmetry.", "The magnetic order is undecided, since the lowest states are too close to rank with confidence."]}, "run_times": {"this_property": ["HSE06 single point with band energies (10 atoms, 50 k-points, bands at 2 k-points, spin-polarised): 42 s on 16 vCPUs (Intel Xeon).", "r²SCAN+U single point with independent-particle optics (10 atoms, 200 k-points, 89 bands, k·p interpolation between the k-points, spin-polarised): 66 s on 4 vCPUs (Intel Xeon).", "r²SCAN+U single point with independent-particle optics (10 atoms, 200 k-points, 1 k-point for the optics, 23 empty bands, spin-polarised): 54 s on 4 vCPUs (Intel Xeon).", "Together these used 19 vCPU-minutes."]}}